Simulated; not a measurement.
{"subject": "A step of wet etching: the B–N bond of B(OH)₂–NHB(NH₂)₂, attacked in water by H₃PO₄, with 3 further water molecules", "context": "The cluster is a free molecule that stands for one site of boron nitride, with no lattice to hold it. The etchant is met in hot phosphoric acid. Clusters and etchants are crossed systematically, so this needn't be a workable etch, and one step's rate isn't a film's etch rate.", "cluster_smiles": "NB(N)[NH:2][B:1](O)O", "etchant_smiles": "[OH:3]P(O)(O)=O", "numbered_atoms": "1 is the centre, 2 leaves it, and 3 or an atom like it attacks. Protons on N, O, S and halogens are free to move, so the names are of the starting forms.", "total_charge": 0, "method": {"search": "A learned potential (OrbMol-v2), with a correction for the solvent that we fitted to DFT, searched at random for the complexes, intermediates and saddles, with protons passing directly or by way of the other molecules. It kept only paths on which the named etchant breaks the named bond, though a water may bind the centre too, and which leave the cluster's other bonds whole. So an attack by another of the molecules, on another bond or on a capping group may be faster. Most of that search ran on a quicker network that we taught to copy the potential, which then refined the lowest. All structures are closed shells, so no path by way of radicals, or of the solid's own electrons and holes, was searched.", "structures_and_vibrations": "B3LYP-D4 in PySCF, in a C-PCM continuum of water with SMD's radii (but at least 2 Å for metals), then converged the lowest candidates, followed each saddle downhill to both its ends by relaxations in short steps, and gave the vibrations, by differences of its forces. Its basis is def2-SVP on H to F, and def2-TZVP on heavier atoms without the main groups' f functions, with diffuse functions on N, chalcogens and halogens. Every structure, vibration and energy here is from DFT or beyond. ", "energies": "Final energies are single points by PySCF, in the def2-TZVPD basis with density fitting, in SMD's continuum of water at 25 °C, with SMD18's radii for Br and I and at least 2 Å for each metal. Elements past Kr have def2's scalar-relativistic core potentials, and there is no other relativity, no spin–orbit coupling and no counterpoise correction. The second continuum is C-PCM, with 1.2 times the van der Waals radii (1.32 Å for H, and at least 2.4 Å for metals) and no surface tensions. The values in a vacuum are on the same structures. There most ions with two or more negative charges don't bind their last electrons, which only the basis holds in. CCSD(T) is a composite estimate of its basis limit in a vacuum, with ωB97M-V's solvation energy added: Hartree–Fock in quadruple zeta, MP2's correlation extrapolated from triple and quadruple zeta (both by PySCF), and Psi4's DLPNO-CCSD(T) less its local MP2 in triple zeta, with its normal cut-offs, but for a tight one on pairs and looser ones on triples. The bases are jun-cc-pV(n+d)Z for H, B to F and Al to Cl, cc-pwCVnZ for the d block, and aug-cc-pwCVnZ less its highest diffuse shell for the heavier p block, with core potentials from Cu on. The d block's outer cores and the heavier p block's d shells are correlated, and other cores are frozen. On 14 small reactions of ours, the local approximation was 0.014 eV (0.6% of their mean size) from canonical CCSD(T) on average, and at most 0.04 eV (3%), and bound every complex a little too weakly.", "charges_and_bond_orders": "Charges, Wiberg's bond orders (both in intrinsic atomic orbitals) and frontier levels are ωB97M-V's in SMD. Atoms are numbered by their lines in that point's own structure, and angles are in degrees.", "free_energies": "A free energy adds to each method's energy the zero-point and thermal terms of a rigid rotor and harmonic oscillator, with Grimme's free-rotor entropy for soft modes, at 1 mol/L. Each state is the lowest arrangement that was found for it, with no symmetry number or entropy of conformers, so values are for one bond. Changes of conformer and of hydrogen bonds, the moves of protons away from an intermediate's centre or within the reactants' and products' complexes, and a metal's uptake of water are all taken to be fast.", "barriers_and_rates": "The barrier is the largest rise in free energy along the path, from the separate reactants, their complex, or any intermediate that is reached before that rise's top. B3LYP-D4, with estimated thermal terms, judges which minima off the path are so reached. But where such a minimum seemed deep enough to raise the barrier, and its way in lay within about 30 kJ/mol of that top, ωB97M-V at 25 °C settles it for all methods. Every method's barrier is along the path that is lowest by ωB97M-V, which needn't be its own lowest. Rates are Eyring's, with no tunnelling or recrossing. The continuum is that of pure water at 25 °C at every temperature, which is a rough stand-in for a hot or concentrated bath, and its own entropy is counted in the energy. Bringing molecules together costs a gas's entropy here, so a barrier from the separate reactants probably grows too fast with temperature, by roughly 15 kJ/mol in 100 K, and these rates give no reliable activation energy."}, "known_errors": "These calculations missed their check against measurements, in every method. On 31 measured rates of molecules in water, ωB97M-V's barriers are 13 kJ/mol (17%) off on average, which is over a hundredfold in rate. It orders 49 of 53 clearly different pairs of molecules' rates rightly, but its differences are about as far off as the measured ones are large. Against 19 etch rates of Si, Ge and their compounds, each taken as one site's barrier, it's 27 kJ/mol (30%) off, and orders only 16 of 21 clear pairs rightly, so it doesn't predict selectivities. Its 22 activation energies are 30 kJ/mol (51%) too low on average. No molecule tested an oxidation, fluoride's attack on Si, or any bond of Si or Ge but Si–O, and nothing tested HfO₂, ZrO₂, a low-k film or any III–V compound but AlN. In our own tests, three new searches in place of the one, with an earlier and less thorough way of following them up, moved 102 barriers by 4 kJ/mol (6%) on average, 13 of them by over 10, and by at most 26. Converging and vibrating the structures again in a triple-zeta basis on every atom moved 21 smaller cases' barriers by 1.2 kJ/mol (1.4%) on average, and by at most 4. The forces leave out the grid's response. Adding it, on a finer grid, moved 34 structures' free energies by 0.3 kJ/mol on average (0.4% of a typical barrier), and by at most 3.", "separate_reactants": {"about": "The zero of every level is the cluster alone at 1 mol/L, and the etchant together with its waters at 1 mol/L, each in the continuum.", "cluster": {"centre": "B5", "centre's_charge": 0.92, "centre's_neighbours": [{"atoms": "B5–N4", "group": "NH(B), which leaves", "length_ang": 1.423, "bond_order": 1.03, "charge": -0.88, "hydrogen_bonds_accepted": 0}, {"atoms": "B5–O6", "group": "OH", "length_ang": 1.383, "bond_order": 0.98, "charge": -0.74, "hydrogen_bonds_accepted": 0, "angle_from_the_leaving_atom": 121}, {"atoms": "B5–O7", "group": "OH", "length_ang": 1.385, "bond_order": 0.99, "charge": -0.75, "hydrogen_bonds_accepted": 0, "angle_from_the_leaving_atom": 123}], "highest_filled_eV": -9.137, "lowest_empty_eV": 0.571}, "etchant_with_its_waters": {"molecules": "H₃PO₄ + 3 H₂O", "highest_filled_eV": -11.023, "imaginary_modes_counted_as_real_per_cm": ["14i"]}}, "mechanism": "associative: the centre takes a new group, and the bond breaks afterwards", "lowest_path_found": [{"point": "the reactants' complex", "molecules": "B₂H₈N₃O₂⁺ + H₂PO₄⁻ + 3 H₂O", "free_energy_at_25_C_kJ_per_mol": {"ωB97M-V": 4.2, "PBE0-D3(BJ)": -3.1, "r²SCAN-D4": -4.5, "LC-ωPBE-D3(BJ)": 4.2, "ωB97M-V in C-PCM": 14.3}, "energy_without_thermal_terms_by_ωB97M-V_kJ_per_mol": -74.0, "centre": "B5", "centre's_charge": 0.93, "centre's_neighbours": [{"atoms": "B5–N4", "group": "NH(B), which leaves", "length_ang": 1.44, "bond_order": 0.95, "charge": -0.87, "hydrogen_bonds_accepted": 0}, {"atoms": "B5–O6", "group": "OH", "length_ang": 1.369, "bond_order": 1.04, "charge": -0.76, "hydrogen_bonds_accepted": 0, "angle_from_the_leaving_atom": 122}, {"atoms": "B5–O7", "group": "OH", "length_ang": 1.379, "bond_order": 0.99, "charge": -0.74, "hydrogen_bonds_accepted": 0, "angle_from_the_leaving_atom": 119}]}, {"point": "saddle 1", "what": "Between the two ends of its descents, B5–O10 forms.", "unstable_mode_per_cm": "207i", "that_mode_mostly_changes": ["B5–O10"], "free_energy_at_25_C_kJ_per_mol": {"ωB97M-V": 37.0, "PBE0-D3(BJ)": 36.8, "r²SCAN-D4": 32.5, "LC-ωPBE-D3(BJ)": 39.9, "ωB97M-V in C-PCM": 39.8}, "energy_without_thermal_terms_by_ωB97M-V_kJ_per_mol": -41.9, "centre": "B5", "centre's_charge": 0.85, "centre's_neighbours": [{"atoms": "B5–N4", "group": "NH(B), which leaves", "length_ang": 1.476, "bond_order": 0.88, "charge": -0.85, "hydrogen_bonds_accepted": 0}, {"atoms": "B5–O6", "group": "OH", "length_ang": 1.42, "bond_order": 0.89, "charge": -0.73, "hydrogen_bonds_accepted": 1, "angle_from_the_leaving_atom": 118}, {"atoms": "B5–O7", "group": "OH", "length_ang": 1.403, "bond_order": 0.93, "charge": -0.76, "hydrogen_bonds_accepted": 1, "angle_from_the_leaving_atom": 115}, {"atoms": "B5–O10", "group": "O(P)", "length_ang": 1.924, "bond_order": 0.34, "charge": -0.98, "hydrogen_bonds_accepted": 0, "angle_from_the_leaving_atom": 100}]}, {"point": "intermediate 1", "what": "an adduct", "molecules": "B₂H₁₀PN₃O₆ + 3 H₂O", "free_energy_at_25_C_kJ_per_mol": {"ωB97M-V": 23.9, "PBE0-D3(BJ)": 17.9, "r²SCAN-D4": 16.3, "LC-ωPBE-D3(BJ)": 20.3, "ωB97M-V in C-PCM": 21.9}, "energy_without_thermal_terms_by_ωB97M-V_kJ_per_mol": -57.1, "centre": "B5", "centre's_charge": 0.84, "centre's_neighbours": [{"atoms": "B5–N4", "group": "NH(B), which leaves", "length_ang": 1.519, "bond_order": 0.78, "charge": -0.85, "hydrogen_bonds_accepted": 0}, {"atoms": "B5–O6", "group": "OH", "length_ang": 1.466, "bond_order": 0.8, "charge": -0.8, "hydrogen_bonds_accepted": 1, "angle_from_the_leaving_atom": 109}, {"atoms": "B5–O7", "group": "OH", "length_ang": 1.469, "bond_order": 0.8, "charge": -0.76, "hydrogen_bonds_accepted": 1, "angle_from_the_leaving_atom": 112}, {"atoms": "B5–O10", "group": "O(P)", "length_ang": 1.537, "bond_order": 0.66, "charge": -0.87, "hydrogen_bonds_accepted": 0, "angle_from_the_leaving_atom": 112}]}, {"point": "saddle 2", "what": "Between the two ends of its descents, H25 moves from O11 to N4.", "unstable_mode_per_cm": "906i", "that_mode_mostly_changes": ["N4–H25", "O11–H25"], "free_energy_at_25_C_kJ_per_mol": {"ωB97M-V": 33.7, "PBE0-D3(BJ)": 20.8, "r²SCAN-D4": 17.7, "LC-ωPBE-D3(BJ)": 24.5, "ωB97M-V in C-PCM": 34.8}, "energy_without_thermal_terms_by_ωB97M-V_kJ_per_mol": -38.0, "centre": "B5", "centre's_charge": 0.85, "centre's_neighbours": [{"atoms": "B5–N4", "group": "NH(B), which leaves", "length_ang": 1.581, "bond_order": 0.68, "charge": -0.84, "hydrogen_bonds_accepted": 1}, {"atoms": "B5–O6", "group": "OH", "length_ang": 1.451, "bond_order": 0.84, "charge": -0.78, "hydrogen_bonds_accepted": 1, "angle_from_the_leaving_atom": 109}, {"atoms": "B5–O7", "group": "OH", "length_ang": 1.458, "bond_order": 0.82, "charge": -0.76, "hydrogen_bonds_accepted": 1, "angle_from_the_leaving_atom": 111}, {"atoms": "B5–O10", "group": "O(P)", "length_ang": 1.518, "bond_order": 0.7, "charge": -0.88, "hydrogen_bonds_accepted": 0, "angle_from_the_leaving_atom": 108}], "other_changing_bonds": [{"atoms": "N4–H25", "length_ang": 1.358, "bond_order": 0.33}, {"atoms": "O11–H25", "length_ang": 1.161, "bond_order": 0.48}]}, {"point": "intermediate 2", "what": "an adduct", "molecules": "B₂H₁₀PN₃O₆ + 3 H₂O", "free_energy_at_25_C_kJ_per_mol": {"ωB97M-V": -0.2, "PBE0-D3(BJ)": -4.4, "r²SCAN-D4": -7.5, "LC-ωPBE-D3(BJ)": -5.0, "ωB97M-V in C-PCM": -1.6}, "energy_without_thermal_terms_by_ωB97M-V_kJ_per_mol": -76.6, "centre": "B5", "centre's_charge": 0.87, "centre's_neighbours": [{"atoms": "B5–N4", "group": "NH₂(B), which leaves", "length_ang": 1.642, "bond_order": 0.58, "charge": -0.74, "hydrogen_bonds_accepted": 0}, {"atoms": "B5–O6", "group": "OH", "length_ang": 1.452, "bond_order": 0.83, "charge": -0.75, "hydrogen_bonds_accepted": 1, "angle_from_the_leaving_atom": 107}, {"atoms": "B5–O7", "group": "OH", "length_ang": 1.441, "bond_order": 0.84, "charge": -0.75, "hydrogen_bonds_accepted": 1, "angle_from_the_leaving_atom": 110}, {"atoms": "B5–O10", "group": "O(P)", "length_ang": 1.469, "bond_order": 0.76, "charge": -0.84, "hydrogen_bonds_accepted": 0, "angle_from_the_leaving_atom": 108}]}, {"point": "saddle 3", "what": "Between the two ends of its descents, B5–N4 breaks.", "unstable_mode_per_cm": "254i", "that_mode_mostly_changes": ["N4–B5"], "free_energy_at_25_C_kJ_per_mol": {"ωB97M-V": 20.2, "PBE0-D3(BJ)": 17.2, "r²SCAN-D4": 13.5, "LC-ωPBE-D3(BJ)": 20.5, "ωB97M-V in C-PCM": 27.3}, "energy_without_thermal_terms_by_ωB97M-V_kJ_per_mol": -58.8, "centre": "B5", "centre's_charge": 0.89, "centre's_neighbours": [{"atoms": "B5–N4", "group": "NH₂(B), which leaves", "length_ang": 2.004, "bond_order": 0.3, "charge": -0.78, "hydrogen_bonds_accepted": 0}, {"atoms": "B5–O6", "group": "OH", "length_ang": 1.391, "bond_order": 0.96, "charge": -0.78, "hydrogen_bonds_accepted": 0, "angle_from_the_leaving_atom": 101}, {"atoms": "B5–O7", "group": "OH", "length_ang": 1.401, "bond_order": 0.94, "charge": -0.77, "hydrogen_bonds_accepted": 0, "angle_from_the_leaving_atom": 104}, {"atoms": "B5–O11", "group": "O(P)", "length_ang": 1.446, "bond_order": 0.8, "charge": -0.87, "hydrogen_bonds_accepted": 0, "angle_from_the_leaving_atom": 99}]}, {"point": "the products' complex", "molecules": "BH₃PO₆⁻ + BH₇N₃⁺ + 3 H₂O", "free_energy_at_25_C_kJ_per_mol": {"ωB97M-V": -28.2, "PBE0-D3(BJ)": -31.5, "r²SCAN-D4": -36.1, "LC-ωPBE-D3(BJ)": -29.2, "ωB97M-V in C-PCM": -29.7}, "energy_without_thermal_terms_by_ωB97M-V_kJ_per_mol": -94.8, "centre": "B5", "centre's_charge": 0.96, "centre's_neighbours": [{"atoms": "B5–N4", "group": "NH₂(B), which leaves", "length_ang": 3.185, "bond_order": 0, "charge": -0.82, "hydrogen_bonds_accepted": 0}, {"atoms": "B5–O6", "group": "OH", "length_ang": 1.362, "bond_order": 1.03, "charge": -0.75, "hydrogen_bonds_accepted": 0}, {"atoms": "B5–O7", "group": "OH", "length_ang": 1.366, "bond_order": 1.02, "charge": -0.73, "hydrogen_bonds_accepted": 0}, {"atoms": "B5–O8", "group": "O(P)", "length_ang": 1.391, "bond_order": 0.91, "charge": -0.85, "hydrogen_bonds_accepted": 0}]}], "barrier": {"at_25_C_kJ_per_mol": {"ωB97M-V": 37.0, "PBE0-D3(BJ)": 39.9, "r²SCAN-D4": 36.9, "LC-ωPBE-D3(BJ)": 39.9, "ωB97M-V in C-PCM": 39.8}, "range_over_the_methods_kJ_per_mol": 3.0, "that_range_as_percent_of_ωB97M-V's_barrier": 8, "by_ωB97M-V_it_runs": "from the separate reactants to saddle 1", "its_parts_by_ωB97M-V_kJ_per_mol": {"energy_in_a_vacuum": -71.3, "the_continuum": 29.4, "zero_point_energy": 17.3, "thermal_enthalpy": -5.4, "minus_T_times_entropy": 67.0}, "the_same_rise_by_the_structures'_B3LYP-D4_kJ_per_mol": 30.4}, "rates": [{"celsius": 25, "barrier_by_ωB97M-V_kJ_per_mol": 37.0, "log10_of_the_rate_per_second_with_1_mol_per_L_of_etchant": {"ωB97M-V": 6.3, "PBE0-D3(BJ)": 5.8, "r²SCAN-D4": 6.3, "LC-ωPBE-D3(BJ)": 5.8, "ωB97M-V in C-PCM": 5.8}, "log10_of_the_dilute_rate_constant_from_the_separate_reactants_by_ωB97M-V_L_per_mol_s": 6.3}, {"celsius": 80, "barrier_by_ωB97M-V_kJ_per_mol": 49.2, "log10_of_the_rate_per_second_with_1_mol_per_L_of_etchant": {"ωB97M-V": 5.6, "PBE0-D3(BJ)": 5.6, "r²SCAN-D4": 6.3, "LC-ωPBE-D3(BJ)": 5.2, "ωB97M-V in C-PCM": 5.2}}, {"celsius": 160, "barrier_by_ωB97M-V_kJ_per_mol": 67.0, "log10_of_the_rate_per_second_with_1_mol_per_L_of_etchant": {"ωB97M-V": 4.9, "PBE0-D3(BJ)": 4.9, "r²SCAN-D4": 5.4, "LC-ωPBE-D3(BJ)": 4.5, "ωB97M-V in C-PCM": 4.5}}], "net_reaction": {"about": "That bond's reaction with the neutral reagent, between separate molecules in the continuum with no explicit water, each at 1 mol/L but for water, which is pure. Against eight measured equilibria, ωB97M-V's net reactions are 28 kJ/mol (109%) too favourable for the four in which HF replaces a borate's OH, and 6 (47%) off on average for the rest.", "smiles": "NB(N)NB(O)O + O=P(O)(O)O >> NB(N)N + O=P(O)(O)OB(O)O", "free_energy_at_25_C_kJ_per_mol": {"ωB97M-V": -19.2, "PBE0-D3(BJ)": -16.7, "r²SCAN-D4": -19.2, "LC-ωPBE-D3(BJ)": -18.9, "CCSD(T)": -17.4, "ωB97M-V in C-PCM": -22.5}, "energy_without_thermal_terms_by_ωB97M-V_kJ_per_mol": -11.5}, "other_saddles_or_held_points": {"about": "These are the structures' own B3LYP-D4 energies, with no thermal terms, above the reactants' complex. None is on the paths above.", "list": [{"between": ["the reactants' complex", "intermediate 2"], "is_a_saddle": true, "energy_kJ_per_mol": 53.5, "changing_bonds_ang": ["B–O 2.17"]}]}, "starts_in_the_search": 8949, "series": ["B–NHB(NH₂)₂, with NH₂ or OH on the centre, in which what changes is the number of OH groups on the centre", "B(OH)₂–NHB(NH₂)₂ with each etchant"], "structures_ang": {"the separate cluster": ["N 1.268 0.641 -1.154", "B 0.396 0.937 -0.065", "N 0.365 2.250 0.501", "N -0.483 -0.084 0.497", "B -0.671 -1.453 0.158", "O 0.046 -2.025 -0.876", "O -1.564 -2.276 0.825", "H 1.319 -0.276 -1.581", "H 1.886 1.332 -1.564", "H -0.236 2.506 1.276", "H 0.952 3.008 0.172", "H -1.058 0.241 1.272", "H -0.172 -2.960 -1.002", "H -2.047 -1.840 1.542"], "the reactants' complex": ["N 0.205 2.345 1.247", "B -1.194 1.710 1.200", "N -2.107 2.082 2.187", "N -1.417 0.796 0.134", "B -2.602 0.053 -0.210", "O -2.627 -0.841 -1.246", "O -3.748 0.253 0.531", "O 1.685 0.816 -1.909", "P 2.728 0.445 -0.747", "O 1.999 0.412 0.584", "O 3.236 -1.035 -1.095", "O 3.886 1.377 -0.870", "O 0.672 -1.683 1.612", "O -0.151 -1.118 -2.364", "O 1.227 -2.807 -0.760", "H 0.426 2.778 2.150", "H 0.956 1.629 1.021", "H -1.892 2.749 2.921", "H -3.051 1.711 2.215", "H -0.614 0.610 -0.462", "H -1.758 -0.954 -1.702", "H -4.486 -0.295 0.226", "H 0.979 0.133 -2.078", "H 0.292 3.083 0.536", "H 2.548 -1.747 -0.981", "H 1.178 -0.891 1.287", "H 1.186 -2.024 2.359", "H -0.143 -1.391 -3.295", "H 0.292 -1.850 -1.865", "H 0.968 -2.575 0.173", "H 1.330 -3.769 -0.800"], "saddle 1": ["N -0.789 2.327 0.506", "B -1.812 1.475 1.277", "N -2.465 2.100 2.353", "N -1.978 0.142 0.853", "B -1.239 -0.546 -0.223", "O -1.478 -1.933 -0.411", "O -1.039 0.209 -1.389", "O 2.177 0.282 -1.191", "P 1.986 -0.489 0.198", "O 0.522 -0.593 0.552", "O 2.564 -1.962 -0.053", "O 2.867 0.195 1.198", "O 1.612 2.478 1.985", "O 0.816 -1.018 -3.103", "O 0.670 -3.208 -1.500", "H -1.106 3.292 0.359", "H 0.118 2.381 1.039", "H -2.310 3.068 2.616", "H -3.141 1.618 2.937", "H -2.571 -0.446 1.435", "H -1.700 -2.390 0.413", "H -0.492 -0.239 -2.063", "H 1.723 -0.150 -1.965", "H -0.594 1.902 -0.414", "H 1.927 -2.533 -0.566", "H 2.110 1.649 1.761", "H 1.402 2.401 2.928", "H 1.007 -1.043 -4.052", "H 0.825 -1.947 -2.775", "H -0.165 -2.857 -1.096", "H 0.551 -4.162 -1.611"], "intermediate 1": ["N -0.787 -1.271 1.897", "B -1.347 -1.341 0.462", "N -1.555 -2.641 -0.072", "N -1.503 -0.125 -0.204", "B -1.103 1.258 0.282", "O -1.559 1.417 1.666", "O -1.578 2.318 -0.618", "O 1.295 0.087 -1.651", "P 1.669 1.122 -0.518", "O 0.423 1.434 0.335", "O 2.816 0.669 0.324", "O 2.065 2.421 -1.314", "O 2.053 -1.588 1.625", "O 1.312 -2.427 -0.907", "O -0.010 3.565 -2.358", "H -1.182 -1.977 2.528", "H 0.250 -1.401 1.893", "H -2.044 -2.767 -0.955", "H -1.596 -3.465 0.521", "H -1.775 -0.178 -1.182", "H -1.182 2.215 2.061", "H -2.541 2.305 -0.706", "H 1.274 -0.888 -1.368", "H -0.984 -0.327 2.276", "H -0.680 3.110 -1.773", "H 2.686 -1.927 2.275", "H 2.437 -0.747 1.263", "H 0.374 -2.671 -0.755", "H 1.671 -2.319 0.005", "H -0.188 3.245 -3.256", "H 1.287 2.893 -1.775"], "saddle 2": ["N 1.799 1.231 -1.579", "B 1.219 -0.176 -1.710", "N 1.920 -1.118 -2.451", "N -0.024 -0.418 -1.010", "B -1.094 0.719 -0.760", "O -0.953 1.723 -1.797", "O -2.434 0.153 -0.653", "O -1.456 0.439 2.857", "P -0.239 0.730 1.894", "O -0.791 1.369 0.578", "O 0.370 -0.640 1.446", "O 0.721 1.632 2.595", "O -3.125 -1.140 1.632", "O -1.080 -3.013 1.849", "O 2.864 1.915 0.915", "H 1.030 1.905 -1.741", "H 2.552 1.424 -2.248", "H 2.802 -0.922 -2.916", "H 1.586 -2.068 -2.584", "H -0.467 -1.291 -1.301", "H -1.540 2.475 -1.636", "H -2.758 -0.165 -1.508", "H -2.164 -0.168 2.444", "H 2.182 1.432 -0.614", "H 0.288 -0.666 0.288", "H -2.953 -0.744 0.739", "H -2.552 -1.941 1.658", "H -0.488 -2.236 1.741", "H -0.899 -3.572 1.078", "H 2.139 1.838 1.586", "H 3.546 1.292 1.209"], "intermediate 2": ["N 2.041 -1.325 -0.679", "B 0.874 -1.148 -1.475", "N 0.902 -0.876 -2.851", "N -0.479 -1.242 -0.788", "B -1.214 0.130 -0.263", "O -2.535 -0.248 0.206", "O -1.185 1.134 -1.297", "O -0.799 0.476 3.357", "P 0.139 0.040 2.168", "O -0.425 0.669 0.853", "O 0.318 -1.434 2.062", "O 1.438 0.857 2.479", "O -3.217 -0.332 2.821", "O 2.721 1.324 0.310", "O 1.004 2.780 -1.253", "H 1.964 -1.740 0.247", "H 2.932 -1.522 -1.127", "H 1.766 -0.795 -3.377", "H 0.068 -0.694 -3.398", "H -1.147 -1.701 -1.416", "H -3.158 -0.435 -0.509", "H -1.668 0.887 -2.097", "H -1.751 0.137 3.252", "H 0.214 2.191 -1.347", "H -0.407 -1.842 0.044", "H -3.075 -0.361 1.839", "H -3.386 -1.250 3.085", "H 2.586 0.432 -0.088", "H 1.993 1.084 1.639", "H 2.142 1.907 -0.245", "H 1.343 2.897 -2.153"], "saddle 3": ["N 0.909 -0.779 -1.849", "B -0.611 -0.706 -1.870", "N -1.260 -0.731 -3.096", "N -1.275 -0.496 -0.597", "B -1.132 1.356 0.153", "O -2.252 1.388 0.978", "O -1.205 2.182 -0.976", "O 1.638 1.792 -1.101", "P 1.579 1.748 0.408", "O 1.697 3.241 1.000", "O 0.136 1.238 0.839", "O 2.599 0.934 1.141", "O -1.817 -0.241 3.166", "O -0.316 -2.080 1.786", "O 2.104 -1.670 0.630", "H 1.284 0.202 -1.722", "H 1.311 -1.164 -2.710", "H -2.270 -0.661 -3.180", "H -0.776 -0.811 -3.985", "H -2.288 -0.610 -0.653", "H -2.119 0.859 1.799", "H -0.338 2.245 -1.414", "H 1.296 -1.309 -1.039", "H 1.138 3.891 0.539", "H 2.395 -0.750 0.872", "H -1.219 -0.904 2.746", "H -0.932 -1.071 0.184", "H -0.486 -3.027 1.901", "H 0.613 -2.009 1.452", "H 2.873 -2.245 0.753", "H -1.277 0.188 3.847"], "the products' complex": ["N -2.014 0.021 -1.091", "B -1.438 -1.402 -1.126", "N -1.817 -2.269 -0.088", "N -0.562 -1.706 -2.180", "B 2.083 -0.877 -0.611", "O 2.564 -0.301 -1.748", "O 2.367 -2.194 -0.382", "O 1.340 -0.173 0.331", "P 0.923 1.393 0.340", "O 1.258 1.984 -1.001", "O -0.513 1.435 0.788", "O 1.882 2.034 1.420", "O 1.382 1.229 3.863", "O -1.067 0.247 3.162", "O -0.555 1.556 -3.033", "H -3.035 0.032 -0.992", "H -1.747 0.573 -1.929", "H -1.477 -3.222 -0.018", "H -2.442 -1.997 0.663", "H -0.304 -1.034 -2.895", "H 2.267 0.634 -1.795", "H 1.994 -2.526 0.448", "H -1.810 0.709 3.579", "H -0.101 -2.605 -2.269", "H -1.605 0.552 -0.283", "H 1.963 0.499 4.128", "H 1.716 1.730 2.373", "H 0.486 0.822 3.743", "H -0.958 0.674 2.275", "H 0.105 1.771 -2.329", "H -0.883 2.413 -3.342"]}, "run_times": ["search by a learned potential (OrbMol-v2) plus a model of solvation (31 atoms): 822 s on 32 vCPUs (AMD EPYC).", "convergence of saddles, with the descents to their ends, by B3LYP-D4 in C-PCM water, in PySCF, 4 runs (31 atoms): 726 to 979 s each on 16 vCPUs (AMD EPYC, Intel Xeon).", "relaxation of the lowest candidates by B3LYP-D4 in C-PCM water, in PySCF, 4 runs (31 atoms): 438 to 681 s each on 16 vCPUs (AMD EPYC, Intel Xeon).", "vibrations by B3LYP-D4 in C-PCM water, in PySCF, 7 runs (31 atoms): 666 to 964 s each on 32 vCPUs (AMD EPYC, Intel Xeon).", "def2-TZVPD single points in PySCF, in four functionals in SMD water, and in ωB97M-V also in C-PCM and a vacuum, 8 runs (31 atoms): 679 to 1,122 s each on 8 vCPUs (AMD EPYC, Intel Xeon).", "search by a learned potential (OrbMol-v2) plus a model of solvation, 3 runs (12 to 17 atoms): 113 to 428 s each on 16 vCPUs (AMD EPYC, Intel Xeon).", "relaxation of the lowest candidates by B3LYP-D4 in C-PCM water, in PySCF, 5 runs (8 to 17 atoms): 26 to 276 s each on 4 vCPUs (AMD EPYC, Intel Xeon).", "vibrations by B3LYP-D4 in C-PCM water, in PySCF, 4 runs (8 to 14 atoms): 79 to 252 s each on 4 vCPUs (AMD EPYC, Intel Xeon).", "vibrations by B3LYP-D4 in C-PCM water, in PySCF (17 atoms): 212 s on 16 vCPUs (AMD EPYC).", "search by a learned potential (OrbMol-v2) plus a model of solvation, 2 runs (8 to 10 atoms): 161 to 273 s each on 4 vCPUs (AMD EPYC).", "def2-TZVPD single points in PySCF, in four functionals in SMD water, and in ωB97M-V also in C-PCM and a vacuum, 5 runs (8 to 17 atoms): 44 to 200 s each on 4 vCPUs (AMD EPYC)."]}